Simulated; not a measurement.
{"formula": "Cu2HgSiTe2Se2", "space_group": "Fmm2", "property": "surface energy and band edges", "of": {"face": "(0 1 0)", "termination": "half a plane of Cu, with Te at 0.21 Å beneath it as cut"}, "method": {"name": "r²SCAN+rVV10 on a slab, with HSE06 for the band edges that are marked so", "program": "dft", "known_error": "In our tests on ten faces, ionisation energies were on average 0.4 eV off in HSE06 and 0.8 in r²SCAN, and up to 1.1 and 1.7 too low (MgO), and seven faces' affinities 0.3 and 0.4 eV off on average, and up to 0.9 and 1.2; the surface energy is untested."}, "notes": ["The cut leaves half of one plane on each side, and a face that ends in a whole plane can have very different values.", "The cut breaks 4.2 Cu–Se (2.42 Å), 4.2 Cu–Te (2.54 Å) and 4.2 Hg–Te (2.76 Å) bonds per nm², for the two new faces together.", "The slab is bare and stoichiometric. A learned potential (PET-OMat) chose its cut and starting positions, from which r²SCAN+rVV10 relaxed it, with its middle held. A reconstruction may have been missed.", "The remaining notes are on the crystal's structure and ground state.", "r²SCAN+rVV10 puts Cu's and Ag's filled d levels too high, so such a compound's gap is typically 0.6 to 1.1 eV too narrow, and can close.", "With spin–orbit coupling a gap in r²SCAN+rVV10 is usually too narrow, so it needn't be nearer the real one than the gap without."], "caution": "Some of these results are doubtful; see the notes after them.", "values": {"surface_energy_J_per_m2": 0.62, "ionisation_energy_eV": 5.24, "electron_affinity_eV": 5.11, "ionisation_energy_hse06_eV": 5.69, "electron_affinity_hse06_eV": 4.96, "gap_at_face_eV": 0.12, "tensile_surface_stress_averaged_over_directions_N_per_m": 0.2, "outer_atoms_move_out_from_slab_middle_A": {"Cu": -0.98}}, "structure": {"cell": {"a": 8.385, "b": 8.45, "c": 11.228}, "sites": [["Cu", "8b", 0.25, 0.25, 0], ["Hg", "4a", 0, 0, 0.2388], ["Si", "4a", 0, 0, 0.7257], ["Te", "8c", 0, 0.2257, 0.873], ["Se", "8d", 0.2225, 0, 0.6039]], "relaxed_in": "r²SCAN+rVV10", "starting_structure": "a calculated one from the Open Quantum Materials Database", "slab": {"atoms": 40, "thickness_A": 21.1, "surface_cell": {"a": 7.01, "b": 7.01, "gamma": 106.5}}}, "ground_state": {"method": "r²SCAN+rVV10", "program": "dft", "energy_above_hull_meV_per_atom": 37, "magnetic_order": "none"}, "notes_on_the_results": {"notes": ["Relaxing moves Cu atoms by up to 1.2 Å, so the values are of a face that has rearranged, and may no longer end as it was cut.", "The values leave out spin–orbit coupling, which takes the crystal's gap from 0.12 to 0.00 eV, and can move both band edges. If it inverts the bands, the real face may have states that cross the gap.", "Another cut of this face, which the learned potential puts about as low or lower, wasn't calculated to the end or failed a check."]}, "run_times": {"this_property": ["The learned potential PET-OMat, first guess at the structure, which DFT may not use (8 atoms): 8 s on 4 vCPUs (AMD EPYC).", "The learned potential PET-OMat, screening and relaxations of candidate slabs, 4 runs (at most 128 atoms): from 68 s (1 face) to 5.2 min (13 faces) on 16 vCPUs (AMD EPYC), summing to 10 min.", "r²SCAN+rVV10 single point, 26 runs: from 17 s (32 atoms, 6 k-points, cell with vacuum) to 4.1 min (64 atoms, 40 k-points, cell with vacuum) on 16 vCPUs (AMD EPYC), summing to 30 min.", "r²SCAN+rVV10 single point, 5 runs: from 14 s (8 atoms, 150 k-points) to 47 s (24 atoms, 9 k-points, cell with vacuum) on 4 vCPUs (AMD EPYC), summing to 2.3 min.", "r²SCAN+rVV10 relaxation in a fixed cell, 6 runs (cell with vacuum): from 49 s (24 atoms, 16 k-points, 7 steps) to 3.1 min (64 atoms, 12 k-points, 6 steps) on 16 vCPUs (AMD EPYC), summing to 11 min.", "r²SCAN+rVV10 single point with band energies, 3 runs (cell with vacuum): from 81 s (40 atoms, 16 k-points, bands at 20 k-points) to 3.9 min (64 atoms, 12 k-points, bands at 17 k-points) on 16 vCPUs (AMD EPYC), summing to 7.6 min.", "r²SCAN+rVV10 single point with band energies, 2 runs (8 atoms, bands at 1 k-point): 9 s (75 k-points) and 10 s (5×5×5 k-mesh) on 4 vCPUs (AMD EPYC).", "HSE06 single point with band energies (8 atoms, 75 k-points, bands at 1 k-point): 24 s on 16 vCPUs (AMD EPYC).", "HSE06 single point (8 atoms, 75 k-points): 37 s on 16 vCPUs (AMD EPYC).", "HSE06 single point with band energies (8 atoms, 75 k-points, bands at 4 k-points): 34 s on 16 vCPUs (AMD EPYC).", "HSE06 single point, 3 runs (cell with vacuum): from 90 s (24 atoms, 9 k-points) to 4.8 min (48 atoms, 6 k-points) on 16 vCPUs (AMD EPYC), summing to 8.1 min.", "Together these used 18 vCPU-hours.", "These runs were for 7 cuts of its faces together."]}}